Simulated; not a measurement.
{"formula": "Sb2Se3", "space_group": "Pnma", "property": "relaxed structure and ground state", "method": {"name": "r²SCAN-L", "program": "VASP 6.6.1", "in_general": "The crystal is relaxed with density functional theory in VASP, a plane-wave PAW code, using r²SCAN-L, a meta-GGA functional that takes the density's Laplacian in place of the orbitals' kinetic energy, with spin. DFT starts from a learned potential's guess (PET-MAD or PET-OMat) where that lies near the starting structure, and from the starting structure too where the guess goes far. A few collinear magnetic orders are tried wherever a moment survives, and the relaxation keeps the starting symmetry unless such an order lowers it. All this is at 0 K, for perfectly ordered crystals, without zero-point energy, spin–orbit coupling, a Hubbard U or long-range dispersion forces. VASP gives the energies, forces and stresses, and our own optimiser moves the atoms and the cell, with the stress corrected for the finite cutoff. With moments it converges badly in VASP at these settings. In our tests on 16 small magnets a tenth of its runs failed, and only four crystals had a result after four or more hours on 16 CPUs. Four elements that it doesn't take here converged in it to energies that seem too low by over 0.1 eV per atom, and a compound could do the same.", "caveats": ["In our tests this functional took one or more elements, which it isn't run on, to energies that seem too low by over 0.1 eV per atom. A compound could do the same."]}, "values": {"volume_Å3_per_atom": 29.53, "density_g_per_cm3": 5.4, "formation_energy_eV_per_atom": -0.278, "band_gap_eV": 1.1, "least_direct_gap_eV": 1.14, "magnetic_order": "none"}, "structure": {"cell": {"a": 12.449, "b": 4.007, "c": 11.839}, "sites": [["Sb", "4c", 0.0378, 0.25, 0.1708], ["Sb", "4c", 0.3604, 0.25, 0.9634], ["Se", "4c", 0.0506, 0.25, 0.6262], ["Se", "4c", 0.2056, 0.25, 0.3097], ["Se", "4c", 0.3713, 0.25, 0.5546]], "relaxed_in": "r²SCAN-L", "starting_structure": "a measured one from the Crystallography Open Database", "before_relaxation": {"space_group": "Pnma", "cell": {"a": 11.68, "b": 3.98, "c": 11.58}, "sites": [["Sb", "4c", 0.0305, 0.25, 0.172], ["Sb", "4c", 0.3522, 0.25, 0.9603], ["Se", "4c", 0.0534, 0.25, 0.6268], ["Se", "4c", 0.2132, 0.25, 0.3065], ["Se", "4c", 0.3698, 0.25, 0.5566]]}}, "measured": ["Measured at an unlisted temperature: a = 11.680 Å, b = 3.980 Å and c = 11.580 Å (Zeitschrift für anorganische und allgemeine Chemie 263, 280, 1953; COD 1537807). The relaxed volume is 9.7% larger. In the measured cell, the relaxed fractional coordinates put every atom within 0.11 Å of its measured place."], "notes_on_the_results": {"notes": ["Relaxed Sb₂Se₃: space group Pnma, 20 atoms in the primitive cell, 29.53 Å³ per atom, 5.40 g/cm³", "Neighbours: Sb1 has 6 Se (3 at 2.66 to 2.68 and 3 at 3.32 to 3.38 Å) [SbSe₃ trigonal pyramid]. Sb2 has 5 Se (1 at 2.59, 2 at 2.83 and 2 at 2.99 Å) [SbSe₅ square pyramid]. Se1 has 5 Sb (1 at 2.59, 2 at 2.99 and 2 at 3.32 Å). Se2 has 3 Sb (1 at 2.66 and 2 at 2.83 Å). Se3 has 3 Sb (2 at 2.68 and 1 at 3.38 Å, the nearest two 97° apart).", "The strongest bonds, judged by their lengths, form chains, and the shortest contact between those is Sb–Se at 3.38 Å.", "Formation energy: −0.278 eV per atom, from rhombohedral Sb (space group R-3m) and trigonal Se (space group P3_121).", "Magnetism: no moments survive from a start with parallel spins.", "Band gap (r²SCAN-L): 1.10 eV, indirect, from a point near k = (0.5, 0.05, 0) to a point near k = (0, 0, 0.33). The least direct gap is 1.14 eV, at a point near k = (0, 0, 0.25). Here k is in the reciprocal axes of the conventional cell."]}, "run_times": {"this_calculation": ["VASP, r²SCAN-L single point (20 atoms, 12 k-points, spin-polarised, light settings): 18 min on 4 vCPUs (AMD EPYC).", "The learned potential PET-OMat, finite-difference Hessian to precondition DFT's relaxation, 2 runs (20 atoms): 10 to 13 s each on 4 vCPUs.", "VASP, r²SCAN-L relaxation, 2 runs (20 atoms): 18 min (40 k-points, 4 steps) and 25 min (12 k-points, 5 steps) on 16 vCPUs.", "VASP, r²SCAN-L single point with band energies (20 atoms, 20 k-points, bands at 114 k-points): 15 min on 16 vCPUs (AMD EPYC).", "Together these used 17 vCPU-hours."]}}